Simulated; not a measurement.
{"formula": "Ti6FeCo", "space_group": "I4/mmm", "property": "relaxed structure and formation energy", "method": {"name": "r²SCAN", "program": "dft", "known_error": "On magnetic metals in our tests, it missed measured formation enthalpies by 0.08 eV per atom and volumes by 2% on average. Its competing phases and elements may have used any of our builds. Put on one zero, their energies agreed within 0.13 meV per atom in nine of ten, but about one magnetic run in fifty ended in another state."}, "notes": ["A learned potential took the relaxation's first steps, and DFT finished it. No distortion of lower symmetry was looked for, except any that an order of spins or orbitals brings, so the crystal may be unstable against one.", "The hull is built from a list of measured and predicted phases of these elements, in the same method. Most of those were relaxed by a learned potential and then loosely by DFT, which in a few left the potential's cell as it was.", "In our tests the cohesive energies of 22 transition metals missed by 0.4 eV per atom on average, and a compound carries its elements' errors in proportion.", "The states at the Fermi level are averaged over about 0.1 eV.", "A label such as Ti1 counts that element's sites, in the structure's order.", "The formation energy is relative to ω-Ti (lower in r²SCAN than its usual form), ferromagnetic bcc Fe and ferromagnetic fcc Co (lower in r²SCAN than its usual form).", "r²SCAN puts the magnetic metals Cr, Fe and Co too low in energy beside many of their compounds, so one that has been made can seem unstable, most of all where that element is among its competing phases. In our tests, the formation energies of CoSb, Co₂P, Zr₂Co, HfCo₂, FeGe, FeSi and Cr₃Si lay about 0.1 to 0.2 eV per atom above measured ones, but those of Pt's alloys with Cr or Fe (CrPt₃, FePt, FePt₃ and Fe₃Pt) lay about as far below.", "r²SCAN can give a metal moments that are too large, or that the real one lacks, and can choose the wrong order."], "structure": {"cell": {"a": 4.25, "c": 13.468}, "sites": [["Ti", "4e", 0, 0, 0.249], ["Ti", "8g", 0, 0.5, 0.1086], ["Fe", "2a", 0, 0, 0], ["Co", "2b", 0, 0, 0.5]], "relaxed_in": "r²SCAN", "before_relaxation": {"source": "a calculated one from the Alexandria database", "space_group": "I4/mmm", "cell": {"a": 4.224, "c": 13.457}, "sites": [["Ti", "4e", 0, 0, 0.2491], ["Ti", "8g", 0, 0.5, 0.1095], ["Fe", "2a", 0, 0, 0], ["Co", "2b", 0, 0, 0.5]]}}, "values": {"formation_energy_eV_per_atom": -0.113, "energy_above_hull_meV_per_atom": 48, "cohesive_energy_eV_per_atom": 4.8, "band_gap_eV": 0.0, "states_at_fermi_level_per_eV_per_atom": 1.02, "unenhanced_sommerfeld_coefficient_mJ_per_K2_per_mol_of_atoms": 2.41, "density_g_per_cm3": 5.49, "volume_Å3_per_atom": 15.2, "magnetic_order": "ferrimagnetic", "kind_of_order_is_decided_in_this_method": true, "net_moment_μB_per_formula_unit": 0.23, "dimensions_of_bonding": 3, "is_polar": false, "nearest_neighbours_Å": {"Ti–Co": 2.58, "Ti–Fe": 2.58, "Ti–Ti": 2.84}, "neighbours": {"Ti1": "12 Ti (4 at 2.84, 4 at 2.86 and 4 at 3.01 Å)", "Ti2": "2 Fe at 2.58 Å, 2 Co at 2.58 Å and 9 Ti at 2.84 to 3.01 Å", "Fe": "8 Ti at 2.58 Å and 4 Co at 3.01 Å", "Co": "8 Ti at 2.58 Å and 4 Fe at 3.01 Å"}, "lowest_mixture_of_other_formulas": [{"formula": "Ti2FeCo", "space_group": "Fm-3m", "share_of_atoms": 0.5, "formation_energy_eV_per_atom": -0.324, "structure_is_from": "the Materials Project"}, {"formula": "Ti", "share_of_atoms": 0.5}], "energy_above_that_mixture_meV_per_atom": 48}, "notes_on_the_results": {"notes": ["Another structure of this formula, one from OQMD in space group Amm2, lies 41 meV per atom above the crystal."]}, "run_times": {"relaxation_and_ground_state": ["The learned potential PET-OMat, first guess at the structure, which DFT may not use (8 atoms): 10 s on 4 vCPUs (AMD EPYC).", "r²SCAN single point, 5 runs (8 atoms, spin-polarised): from 28 s (72 k-points) to 96 s (576 k-points, light settings) on 4 vCPUs (Intel Xeon), summing to 5.5 min.", "r²SCAN relaxation, 3 runs (spin-polarised): from 19 s (8 atoms, 400 k-points, 6 steps) to 49 s (16 atoms, 144 k-points, 5 steps) on 16 vCPUs, summing to 1.8 min.", "r²SCAN single point, 11 runs: from 4 s (8 atoms, 400 k-points, light settings) to 95 s (16 atoms, 196 k-points, spin-polarised, light settings) on 4 vCPUs, summing to 5.2 min.", "r²SCAN single point, 10 runs (spin-polarised): from 9 s (16 atoms, 196 k-points, light settings) to 66 s (32 atoms, 196 k-points) on 16 vCPUs, summing to 5.5 min.", "r²SCAN single point with band energies (8 atoms, 784 k-points, bands at 172 k-points, spin-polarised): 11 s on 16 vCPUs (AMD EPYC).", "Together these used 2.7 vCPU-hours."]}}